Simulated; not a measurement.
{"material": "amorphous SiO₂/largely crystalline HfO₂ with an oxide layer of 75% Sr and 25% Ho", "family": "dipole layers between amorphous silica and largely crystalline hafnia", "design": {"dopant": "Sr", "codopant": "Ho", "share": 25}, "added_cations_1e14_per_cm2": {"Ho": 1.81, "Sr": 5.44}, "method": "Learned potentials made this structure. NEP89 quenched the two films, and PET-MAD relaxed them, and then, with every mass set to 25 u, melted the middle of the stack at 5000 K, held it at 3200 K for 4.5 ps, cooled it to 1400 K in 9 ps and then to 100 K, and relaxed it. r²SCAN in our DFT code at 500 eV (PAW, Γ point, dipole correction) then relaxed it for up to 12 steps, towards 0.12 eV/Å. Atoms tagged 0 stayed where the potentials put them, and those tagged 2 moved as one body. The undoped stacks' and crystalline oxides' values were calculated beforehand in our DFT code, with the same PAW files. A threshold shift is the vacuum step of a blank, which is the same stack with a layer of HfO₂, less this stack's. The learned potential is poor for open 4f shells, so it melted Y in place of Ho, and only the DFT relaxation tells the two apart. There Ho is trivalent, with its 4f electrons held in the core, so their levels are left out of the gap.", "check_against_measurements": "This method missed its check: for six elements, differences between mean shifts were 0.32 V off, where 0.25 was allowed and predicting no change gives 0.44. That supports a large change's direction, and not its size. The other quantities are unchecked. No measured shift was compared for Ho. Measured with Sr alone, in other stacks: the most negative of five caps of unknown dose (Kirsch et al., Applied Physics Letters, 2008), whose shifts were 0.25 to 0.6 V in size (Sivasubramani et al., VLSI Symposium 2007).", "limits": "There is no silicon channel, gate metal or fixed charge, and the layer was put at the interface by hand. The potentials have no explicit long-range electrostatics. PET-MAD's energies favour large dipoles more than r²SCAN's do, so it probably exaggerates differences between layers. The slab's free faces can set its gap. The melt's height is fixed by an assumed volume for each oxide, which the added thickness mostly repeats.", "note": "This is one small glass. Its step scatters from glass to glass by 0.6 to 1.2 V, depending on the layer, so only the mean of many is a prediction. A state's shares are as our DFT code divides it among the atoms, and another division would give other shares.", "caution": "Some of these results are doubtful; see the notes after them.", "zero_of_the_shifts": "The blank only adds HfO₂ to HfO₂, which should shift nothing, yet its vacuum step lies 0.26 ± 0.05 V from that of the stack with no layer, for an unknown cause. So the zero of these shifts is unsure by about that much, and those from the blank were mostly more negative than the measured ones.", "threshold_shift_of_all_cells_V": {"mean": -0.954, "standard_error": 0.081, "cells": 128, "mean_from_the_stack_with_no_layer": -0.689}, "r2SCAN": {"vacuum_step_hafnia_less_silica_eV": -0.705, "slab_gap_eV": 3.812, "highest_filled_state_shares": {"Si": 0.0, "O": 0.95, "Hf": 0.05, "Sr": 0.0, "Ho": 0.0}, "lowest_empty_state_shares": {"Si": 0.0, "O": 0.47, "Hf": 0.53, "Sr": 0.0, "Ho": 0.0}, "threshold_shift_V": -0.455, "largest_force_left_eV_per_angstrom": 0.546, "dopants": {"Ho": {"effective_coordination_number": 5.6, "oxygen_bond_angstrom": 2.244, "share_of_its_oxygens_on_Si": 0.17, "share_of_its_oxygens_on_Hf": 0.92}, "Sr": {"effective_coordination_number": 5.67, "oxygen_bond_angstrom": 2.524, "share_of_its_oxygens_on_Si": 0.59, "share_of_its_oxygens_on_Hf": 0.52}}, "Si_O_Si_bridges": 42, "oxygens_on_one_Si": 12, "O_O_bonds": 0}, "structure_from_the_learned_potentials": {"cell_angstrom": [10.5, 10.5, 30.0], "elements": "Si Si O O Si O Si O Si Si O O O O O O Si O O Si O O Si O O O O O Si O O O O Si O O Si Si O O Si O Si Si O O Si Si O O O O O O Si O O O O O O O Si O O Si O Si Si O O Si O O O O O O Hf O Hf O O O Hf O O O O O O O Hf O O Hf O O O Hf O Hf Hf Hf Hf O Hf O Hf Hf O Hf O O O O O Hf O O Hf Hf O O Hf Hf O O O O O O O O O Hf Hf O O O Hf O Hf Hf O Sr O O Ho Sr O O O Sr Sr O O Sr O Sr Ho", "tags": "01010000111000011101111001001111111001100001110001010110001110011110111022211112211121111122122211112122122121122121211221212111121112221121111211111111111111111", "positions_angstrom": [[4.026, 0.804, 6.45], [2.261, 6.714, 18.144], [7.85, 9.579, 5.604], [8.012, 6.262, 10.221], [6.425, 9.243, 6.361], [7.815, 1.216, 8.817], [9.622, 6.257, 6.279], [5.628, 2.714, 9.097], [4.536, 7.59, 11.14], [2.754, 2.166, 11.139], [1.694, 4.986, 12.682], [0.784, 2.546, 5.759], [5.471, 4.987, 5.81], [0.204, 5.222, 5.578], [9.85, 6.064, 7.897], [5.928, 7.556, 10.268], [7.119, 2.414, 9.743], [1.362, 6.651, 9.186], [6.724, 6.075, 7.871], [6.587, 6.272, 9.484], [0.093, 4.476, 10.093], [3.601, 3.545, 10.649], [9.271, 3.867, 10.776], [9.876, 7.841, 5.932], [8.093, 5.905, 5.769], [3.592, 7.855, 9.826], [2.8, 4.302, 5.698], [1.184, 4.244, 7.771], [8.237, 6.342, 11.874], [6.788, 2.178, 11.283], [1.688, 7.671, 11.547], [2.055, 1.842, 9.709], [6.651, 1.502, 18.008], [4.623, 3.928, 9.395], [5.567, 5.094, 10.026], [3.598, 0.368, 7.983], [8.024, 10.09, 8.727], [2.324, 6.401, 12.509], [6.969, 6.32, 12.826], [4.524, 2.376, 6.294], [1.084, 0.961, 6.062], [5.212, 10.276, 5.977], [9.383, 9.387, 6.173], [8.806, 9.292, 11.793], [1.428, 1.974, 12.162], [1.782, 9.597, 9.567], [1.238, 4.073, 6.159], [2.177, 0.593, 8.772], [4.113, 4.438, 7.95], [9.511, 0.378, 18.712], [6.049, 7.687, 5.963], [3.894, 6.276, 11.915], [2.629, 0.649, 5.581], [8.209, 9.529, 10.238], [10.343, 1.402, 12.237], [6.734, 9.429, 7.963], [9.28, 9.691, 7.778], [1.032, 0.646, 7.65], [2.571, 6.464, 16.537], [8.124, 3.693, 9.62], [2.303, 7.219, 13.949], [10.432, 10.447, 5.48], [4.257, 4.004, 6.393], [7.655, 9.717, 12.798], [8.943, 4.832, 12.041], [3.223, 7.314, 15.312], [10.186, 10.277, 11.89], [0.467, 5.274, 8.791], [1.989, 7.967, 9.93], [9.19, 7.701, 12.01], [10.096, 2.148, 16.481], [6.55, 6.152, 6.276], [5.483, 9.852, 23.708], [7.948, 8.433, 22.365], [2.933, 9.976, 23.821], [7.145, 6.882, 16.353], [6.578, 3.887, 19.654], [0.156, 1.274, 21.83], [5.879, 5.319, 15.863], [10.456, 10.004, 23.864], [9.784, 1.43, 23.511], [4.564, 8.76, 12.234], [0.249, 8.222, 21.827], [2.819, 5.569, 19.124], [9.552, 4.767, 23.378], [8.077, 10.385, 16.056], [5.397, 6.769, 19.272], [7.754, 6.44, 20.427], [1.651, 0.872, 14.826], [0.117, 4.885, 21.678], [3.044, 6.634, 23.749], [7.973, 4.581, 22.194], [2.972, 0.314, 16.129], [0.548, 3.092, 23.658], [8.417, 6.459, 23.839], [6.704, 10.038, 22.138], [7.321, 3.792, 15.979], [9.764, 3.484, 18.848], [5.3, 5.193, 21.651], [9.095, 3.842, 16.872], [5.512, 1.377, 21.902], [4.662, 4.829, 19.503], [4.188, 8.316, 23.259], [1.878, 3.088, 22.132], [6.105, 1.853, 19.897], [2.7, 8.343, 21.845], [1.589, 10.039, 22.215], [4.261, 2.838, 19.828], [4.24, 1.13, 23.512], [10.082, 1.812, 19.894], [10.21, 4.879, 15.733], [9.61, 8.108, 23.416], [0.357, 6.519, 23.72], [5.315, 8.478, 21.486], [2.778, 4.881, 21.904], [7.018, 10.448, 20.17], [5.765, 1.82, 24.52], [2.836, 1.361, 19.213], [4.435, 0.21, 19.599], [8.635, 3.039, 24.22], [6.914, 6.408, 22.321], [8.424, 4.496, 20.047], [8.023, 0.949, 22.79], [8.405, 5.402, 18.148], [4.307, 5.017, 23.413], [7.272, 7.059, 18.419], [6.087, 8.912, 18.06], [1.489, 2.658, 20.103], [0.69, 7.0, 18.26], [3.464, 3.094, 23.582], [1.496, 10.352, 20.204], [8.313, 2.428, 20.662], [8.716, 8.417, 18.299], [5.536, 6.846, 23.696], [2.718, 1.225, 21.99], [1.671, 6.543, 22.151], [7.695, 10.221, 18.04], [0.224, 9.339, 16.233], [5.996, 4.372, 24.2], [3.629, 1.91, 17.305], [9.969, 0.508, 15.505], [1.85, 0.297, 17.799], [4.678, 8.707, 19.491], [6.825, 2.886, 23.28], [9.841, 1.59, 13.732], [6.187, 8.907, 14.725], [2.958, 8.152, 18.621], [4.979, 3.91, 14.738], [0.537, 9.197, 18.53], [5.865, 10.498, 11.276], [3.268, 8.892, 15.583], [9.578, 2.334, 11.185], [4.801, 0.555, 15.216], [2.455, 9.816, 12.961], [5.621, 4.227, 12.504], [4.715, 6.805, 15.023], [3.77, 1.108, 11.713], [1.187, 3.472, 14.484], [5.094, 4.686, 17.513], [9.749, 7.138, 16.187], [5.499, 2.306, 16.233]]}, "structure_after_r2SCAN": {"cell_angstrom": [10.5, 10.5, 30.0], "elements": "Si Si O O Si O Si O Si Si O O O O O O Si O O Si O O Si O O O O O Si O O O O Si O O Si Si O O Si O Si Si O O Si Si O O O O O O Si O O O O O O O Si O O Si O Si Si O O Si O O O O O O Hf O Hf O O O Hf O O O O O O O Hf O O Hf O O O Hf O Hf Hf Hf Hf O Hf O Hf Hf O Hf O O O O O Hf O O Hf Hf O O Hf Hf O O O O O O O O O Hf Hf O O O Hf O Hf Hf O Sr O O Ho Sr O O O Sr Sr O O Sr O Sr Ho", "tags": "01010000111000011101111001001111111001100001110001010110001110011110111022211112211121111122122211112122122121122121211221212111121112221121111211111111111111111", "positions_angstrom": [[4.026, 0.804, 6.45], [3.024, 7.26, 18.05], [7.85, 9.579, 5.604], [7.95, 6.226, 10.388], [6.425, 9.243, 6.361], [7.815, 1.216, 8.817], [9.622, 6.257, 6.279], [5.628, 2.714, 9.097], [4.695, 8.076, 10.707], [2.782, 2.408, 11.158], [2.616, 5.22, 12.743], [0.784, 2.546, 5.759], [5.471, 4.987, 5.81], [0.204, 5.222, 5.578], [9.85, 6.064, 7.897], [6.072, 7.754, 9.946], [7.11, 2.401, 9.751], [1.325, 6.652, 9.232], [6.724, 6.075, 7.871], [6.631, 6.315, 9.466], [0.115, 4.413, 10.066], [3.553, 3.741, 10.534], [9.271, 3.859, 10.767], [9.876, 7.841, 5.932], [8.093, 5.905, 5.769], [3.615, 7.835, 9.501], [2.8, 4.302, 5.698], [1.184, 4.244, 7.771], [8.408, 6.348, 11.98], [6.77, 2.362, 11.31], [1.945, 7.758, 11.504], [2.211, 1.788, 9.773], [7.475, 2.101, 17.875], [4.678, 3.978, 9.363], [5.59, 5.164, 9.999], [3.598, 0.368, 7.983], [8.024, 10.09, 8.727], [2.888, 6.752, 12.47], [7.31, 6.277, 13.144], [4.524, 2.376, 6.294], [1.084, 0.961, 6.062], [5.212, 10.276, 5.977], [9.383, 9.387, 6.173], [8.94, 9.35, 11.742], [1.38, 2.256, 12.046], [1.779, 9.602, 9.548], [1.238, 4.073, 6.159], [2.177, 0.593, 8.772], [4.113, 4.438, 7.95], [10.389, 0.975, 18.373], [6.049, 7.687, 5.963], [4.395, 6.86, 11.808], [2.629, 0.649, 5.581], [8.338, 9.543, 10.225], [10.415, 1.46, 12.202], [6.734, 9.429, 7.963], [9.28, 9.691, 7.778], [1.032, 0.646, 7.65], [3.166, 7.191, 16.407], [8.136, 3.689, 9.605], [2.868, 7.666, 13.853], [10.432, 10.447, 5.48], [4.257, 4.004, 6.393], [7.933, 9.806, 12.876], [9.134, 4.855, 12.051], [3.89, 7.89, 15.139], [10.346, 10.342, 11.804], [0.467, 5.274, 8.791], [2.049, 7.981, 9.847], [9.309, 7.741, 11.984], [10.883, 2.761, 16.246], [6.55, 6.152, 6.276], [6.263, 10.483, 23.521], [8.728, 9.064, 22.178], [3.713, 10.607, 23.634], [8.0, 7.423, 16.134], [7.495, 4.548, 19.491], [0.961, 1.946, 21.662], [6.78, 5.881, 15.346], [11.236, 10.635, 23.677], [10.564, 2.06, 23.324], [4.553, 9.44, 11.503], [1.029, 8.85, 21.639], [3.692, 6.034, 18.826], [10.332, 5.398, 23.191], [8.787, 10.878, 16.048], [6.226, 7.39, 19.21], [8.599, 7.04, 20.242], [2.252, 1.342, 14.706], [0.833, 5.496, 21.433], [3.824, 7.264, 23.562], [8.753, 5.212, 22.007], [3.732, 0.911, 15.87], [1.328, 3.723, 23.471], [9.197, 7.09, 23.652], [7.484, 10.668, 21.951], [8.086, 4.282, 15.731], [10.604, 4.013, 18.643], [6.103, 5.777, 21.483], [9.809, 4.386, 16.711], [6.292, 2.008, 21.715], [5.579, 5.43, 19.166], [4.968, 8.947, 23.072], [2.658, 3.719, 21.945], [7.045, 2.557, 19.751], [3.48, 8.974, 21.658], [2.369, 10.67, 22.028], [5.182, 3.431, 19.519], [5.02, 1.76, 23.325], [10.966, 2.355, 19.684], [10.878, 5.388, 15.513], [10.39, 8.739, 23.229], [1.137, 7.15, 23.533], [6.101, 9.12, 21.312], [3.558, 5.512, 21.717], [7.863, 11.081, 20.011], [6.545, 2.451, 24.333], [3.704, 1.969, 18.974], [5.205, 0.764, 19.449], [9.415, 3.67, 24.033], [7.694, 7.039, 22.134], [9.395, 5.137, 19.911], [8.803, 1.58, 22.603], [9.309, 5.995, 17.977], [5.087, 5.648, 23.226], [8.036, 7.555, 18.219], [6.839, 9.474, 17.862], [2.342, 3.257, 19.887], [1.47, 7.52, 18.338], [4.244, 3.724, 23.395], [2.162, 11.05, 20.014], [9.183, 3.02, 20.462], [9.462, 8.954, 18.225], [6.316, 7.476, 23.508], [3.498, 1.856, 21.803], [2.451, 7.174, 21.964], [8.49, 10.755, 18.031], [1.023, 9.78, 16.189], [6.776, 5.003, 24.013], [4.334, 2.544, 17.052], [10.668, 0.947, 15.596], [2.841, 0.667, 17.62], [5.45, 9.277, 19.335], [7.605, 3.517, 23.093], [10.14, 1.531, 13.758], [6.979, 9.393, 15.138], [3.721, 8.682, 18.552], [5.555, 4.385, 14.722], [1.359, 9.733, 18.429], [5.927, 11.151, 12.545], [3.987, 9.502, 15.192], [9.476, 2.327, 11.254], [5.637, 1.158, 15.026], [2.527, 10.054, 12.812], [5.366, 4.517, 12.451], [5.378, 7.361, 14.924], [3.814, 1.663, 12.082], [1.642, 3.762, 14.337], [6.163, 5.491, 17.27], [10.616, 7.59, 16.185], [6.284, 2.918, 16.136]]}, "notes_on_the_results": {"known_limit": "Where our DFT code holds a lanthanide's 4f shell in the core, it uses pslibrary's PAW files with an added f projector. That projector was set by agreement with VASP, so a repeat in VASP isn't wholly independent. "}, "run_times": ["melt and quench of 2 cells with the learned potential PET-MAD, 64 runs (161 atoms): 2,515 to 6,656 s each on 4 vCPUs (AMD EPYC, Intel Xeon).", "r²SCAN relaxation in our DFT code, 128 runs (161 atoms): 128 to 1,848 s each on 16 vCPUs (AMD EPYC, Intel Xeon).", "HSE06 single point in our DFT code, 4 runs (161 atoms): 502 to 836 s each on 16 vCPUs (AMD EPYC, Intel Xeon)."]}